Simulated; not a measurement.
{"formula": "TiRuTe", "space_group": "F-43m", "property": "electronic permittivity and Born charges", "method": {"name": "HSE06 perturbation theory, with the ions held, on the structure from r²SCAN", "program": "dft", "known_error": "In our tests of HSE06 on 19 crystals without moments, the electronic permittivity was typically 2% from the measured one, and at worst 35% too low."}, "notes": ["The indices and the reflectance, at normal incidence, hold well below the gap and above the vibrations, and the polarisability is by Clausius and Mossotti's relation.", "The structure's stability wasn't tested in HSE06.", "The values leave out spin–orbit coupling."], "caution": "Some of these results are doubtful; see the notes after them.", "structure": {"cell": {"a": 6.103}, "sites": [["Ti", "4a", 0, 0, 0], ["Ru", "4c", 0.25, 0.25, 0.25], ["Te", "4b", 0.5, 0.5, 0.5]], "relaxed_in": "r²SCAN", "starting_structure": "a calculated one from the Open Quantum Materials Database"}, "values": {"electronic_permittivity": 15.5, "refractive_index": 3.94, "principal_refractive_indices": [3.935, 3.935, 3.935], "birefringence": 0.0, "reflectance_below_the_gap": 0.354, "electronic_polarisability_Å3_per_formula_unit": 11.2, "electronic_permittivity_tensor": [[15.5, 0, 0], [0, 15.5, 0], [0, 0, 15.5]], "born_charges_e": [{"site": "Ti", "mean": 3.62}, {"site": "Ru", "mean": -6.46}, {"site": "Te", "mean": 2.84}]}, "ground_state": {"method": "r²SCAN", "program": "dft", "energy_above_hull_meV_per_atom": 40, "magnetic_order": "none"}, "notes_on_the_results": {"notes": ["Where the gap without exact exchange is narrow or closed, as it is here, HSE06's electronic permittivity can be far off.", "The remaining notes are on the crystal's structure and ground state.", "Without spin–orbit coupling, a narrow gap in r²SCAN of a compound of Sb, Te, Hg or Tl can be too wide as well as too narrow."]}, "run_times": {"this_property": ["HSE06 single point (3 atoms, 4×4×4 k-mesh): 8 s on 16 vCPUs (Intel Xeon).", "HSE06 DFPT permittivity and Born charges with their ground state (3 atoms, 4×4×4 k-mesh, further k-points of its own for the field's response): 24 s on 16 vCPUs (Intel Xeon).", "Together these used 8.5 vCPU-minutes."]}}